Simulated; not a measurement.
{"title": "On Cu(111) with an adatom, one Cu atom takes 2 Cl and then 2 NH₃", "sort": "ligands on a metal's adatom", "process": "A model of a step in thermal atomic layer etching. Materials and reagents are varied systematically, so this pair needn't be a known or workable etch.", "surface": "Cu(111) with an adatom. The reacting atom is the added Cu. It starts with 3 Cu as neighbours.", "notation": "Each energy is that of its equation's right side less the left, so it's negative where energy is released. What isn't in square brackets is a gas.", "series": [{"series": "On metals with an adatom, a metal atom takes 2 Cl and then 2 NH₃", "what_changes": "the surface", "here": "Cu(111) with an adatom"}, {"series": "On a face-centred cubic metal's (111) face with an adatom, a metal atom takes 2 Cl and then 2 NH₃", "what_changes": "the metal", "here": "Cu"}, {"series": "On Cu(111) with an adatom, one Cu atom takes 2 Cl and then 2 of a neutral base", "what_changes": "the ligand", "here": "NH₃"}, {"series": "On Cu(111) with an adatom, one Cu atom takes 2 Cl and then one NH₃ after another", "what_changes": "their number", "here": 2}], "method": {"slab": "The slab was cut from the crystal at r²SCAN+rVV10's lattice, with 3 atomic layers, of which the lowest is held at the bulk's places. One further atom sits where the crystal would go on. For this record DFT relaxed all but the 25 held atoms of the slab's 76 (Cu₇₆), in a periodic cell of 12.59 by 12.59 Å at 60° (1.37 nm²) that is 25 Å high.", "dft": "Plane-wave PAW DFT in our DFT code, with a cutoff of 570 eV (around which the plane waves fade out), a 3×3 mesh of k-points centred on Γ, Gaussian smearing of 0.1 eV and a dipole correction. Each gas is one molecule in a box, at the same cutoff. Structures were converged on r²SCAN+rVV10's own forces, to 0.03 eV/Å unless a doubt says otherwise, by our optimiser, in which a learned potential only chooses the next point. Each energy is then a single point with a search for lower electronic states, magnetic ones included. The values in rev-vdW-DF2 and RPBE are such single points on r²SCAN+rVV10's structures, and not those methods' own minima or saddles. RPBE has no dispersion term, so can put a state that dispersion binds, as it does a large adsorbed molecule, far too high.", "search": "Each changed surface was searched with the potential PET-MAD-S 1.6, learned from r²SCAN without spin, with D3(BJ) added, in 144 relaxations from random starts, short hot dynamics and ligands placed anew. The lowest forms were then annealed and ranked again by a second learned potential, for further starts. Only forms in which every ligand is whole and bonded to the reacting atom, and no other metal atom has moved by over 1.6 Å, were counted. Each ligand also had to be no more than 0.3 Å further from the adatom than from the terrace. Molecules' shapes and spins were searched with the learned potential OrbMol-v2. DFT relaxed the lowest one or few of each, and its own lowest is given. A lower form may exist.", "crystal": "The bulk crystal is Cu in the space group Fm-3m, relaxed in r²SCAN+rVV10, with a 22×22×22 mesh of k-points."}, "known_errors": ["This sort of step hasn't been checked against measurements on surfaces.", "A search with twice the effort and another seed led DFT to a form of one of the changed surfaces over 0.1 eV lower in 11 of 46 repeated cases (by up to 1.33 eV). Those repeats were made without any deeper search. On halides, slabs with 1.5 to 2.1 times the atoms changed 12 cases' energies by 0.076 eV on average (2.1% of their mean size), and by at most 0.22. VASP, on the same structures and where it found the same total moments, changed 26 cases' energies by 0.035 eV on average (1.3% of their mean size), and by at most 0.18. A finer k-mesh changed 24 cases' energies by 0.007 eV on average (0.2% of their mean size), and by at most 0.08.", "Molecules and crystals passed our check of the changes between like cases, against measured or tabulated enthalpies, which include the vibrations that these energies lack. r²SCAN+rVV10's mean errors, with their shares of the enthalpies' mean size, were 0.17 eV (5%) for 19 sublimations of halides, 0.10 eV (9%) for 13 gaseous dimers and adducts, 0.31 eV (33%) for 9 gas reactions that each exchange two to four F for Cl (half of it from InF₃ alone) and 0.33 eV (35%) for 4 reactions that form gaseous acetylacetonates. In the first two groups its values mostly lie above the enthalpies. On r²SCAN+rVV10's structures the four shares were 4, 8, 50 and 52% in HSE06-D3(BJ); 11, 10, 39 and 46% in rev-vdW-DF2; 43, 42, 41 and 53% in RPBE; 4, 5, 35 and 24% in ωB97M-V.", "Energies are electronic ones, extrapolated to no smearing, with no zero-point, thermal or entropy terms and no spin–orbit coupling. They hold for this slab and coverage, and the slab's size wasn't varied for this case.", "These are differences between minima. No barrier was calculated, nor any decomposition of the ligands, and each gas is the one written molecule, though some would condense or form larger ones."], "values": [{"quantity": "energy of the whole removal from this site", "definition": "[the starting surface] + 2 HCl + 2 NH₃ → [the surface without its Cu atom] + CuCl₂(NH₃)₂ + H₂", "eV": {"r²SCAN+rVV10": -1.86, "rev-vdW-DF2": -1.45, "RPBE": -1.22}, "agreement": "The 2 methods with dispersion agree on the sign, and span 0.41 eV, or 22% of r²SCAN+rVV10's value. RPBE, without dispersion, has the same sign as r²SCAN+rVV10."}, {"quantity": "energy of the whole removal from the bulk crystal", "definition": "[one Cu atom's share of the bulk crystal] + 2 HCl + 2 NH₃ → CuCl₂(NH₃)₂ + H₂", "eV": {"r²SCAN+rVV10": -0.89, "rev-vdW-DF2": -0.63, "RPBE": -0.5}, "agreement": "The 2 methods with dispersion agree on the sign, and span 0.26 eV, or 29% of r²SCAN+rVV10's value. RPBE, without dispersion, has the same sign as r²SCAN+rVV10."}], "notes": ["DFT gave no minimum for the Cu atom with 2 Cl and 1 NH₃ on it. As it relaxed the proposed forms, a ligand was no longer bonded to the reacting atom. So the values that need it aren't given.", "In 144 relaxations, from the site as it was prepared, the potential found no minimum for the Cu atom with 2 Cl and 2 NH₃ on it, or for a state on the way to it. Most often a ligand was no longer bonded to the reacting atom. So the values that need it aren't given."], "states": {"about": "All of these are r²SCAN+rVV10's, unless a key names another method. An atom's number is its place in the cell, and a bonded neighbour is any atom within about 1.3 times the sum of the covalent radii. Atoms' moments are Hirshfeld's. Where a molecule has no bound empty level, its LUMO is a state of its box. A d band's centre is taken from 10 eV below the Fermi level to 5 eV above. The dipole is the whole cell's, and is positive where its positive end is on top. Numbers differ from state to state. Positions are those of the reacting atom, its ligands and their bonded neighbours, or of the atoms around a vacancy, with the vacuum along +z.", "each": [{"state": "the starting surface", "formula": "Cu₇₆", "bonded_neighbours_Å": {"Cu76": "Cu64 2.35, Cu68 2.35, Cu63 2.36"}, "bonds_that_tie_it_to_the_surface_Å": {"Cu76": [2.35, 2.35, 2.36]}, "bader_charges_e": {"Cu76": 0.03}, "work_function_eV": 4.63, "d_band_centres_from_the_fermi_level_eV": {"Cu76": -1.97}, "dipole_e_Å": 0.21, "positions_Å": "Cu63 7.53 4.35 10.07; Cu64 10.09 4.35 10.07; Cu68 8.81 6.57 10.07; Cu76 8.82 5.09 11.90"}, {"state": "NH₃", "formula": "NH₃", "bader_charges_e": {"N1": -1.05}}, {"state": "the surface without its Cu atom", "formula": "Cu₇₅", "work_function_eV": 4.79, "dipole_e_Å": 0.0}, {"state": "CuCl₂(NH₃)₂", "formula": "CuN₂H₆Cl₂", "bonded_neighbours_Å": {"Cu1": "N8 2.00, N4 2.00, Cl2 2.23, Cl3 2.23"}, "bader_charges_e": {"Cu1": 1.0, "Cl2": -0.67, "Cl3": -0.67, "N4": -1.07, "N8": -1.07}, "moments_muB": {"molecule": 1.0, "Cu1": 0.57, "Cl2": 0.13, "Cl3": 0.13}, "homo_lumo_gap_eV": {"r²SCAN+rVV10": 1.69}, "positions_Å": "Cu1 8.50 8.50 7.99; Cl2 8.72 10.18 6.55; Cl3 8.29 6.83 9.45; N4 10.48 8.22 7.98; H5 10.82 8.10 8.93; H6 10.94 9.01 7.53; H7 10.70 7.37 7.47; N8 6.52 8.76 7.99; H9 6.29 9.57 8.57; H10 6.06 7.94 8.37; H11 6.20 8.96 7.05"}, {"state": "HCl", "formula": "HCl", "bonded_neighbours_Å": {"H1": "Cl2 1.28"}, "bader_charges_e": {"H1": 0.29, "Cl2": -0.29}}, {"state": "H₂", "formula": "H₂", "bonded_neighbours_Å": {"H1": "H2 0.74"}, "bader_charges_e": {"H1": 0.0, "H2": 0.0}}]}, "run_times": ["r²SCAN+rVV10 relaxation in our DFT code, with the learned potential PET-MAD choosing the steps, 5 runs (75 to 82 atoms): 190 to 710 s each on 16 vCPUs (AMD EPYC).", "r²SCAN+rVV10 single point in our DFT code, with a search for lower electronic states, 5 runs (75 to 82 atoms): 774 to 1,637 s each on 16 vCPUs (AMD EPYC, Intel Xeon).", "rev-vdW-DF2 single point in our DFT code, with a search for lower electronic states, 2 runs (75 to 76 atoms): 453 to 544 s each on 16 vCPUs (AMD EPYC, Intel Xeon).", "RPBE single point in our DFT code, with a search for lower electronic states, 2 runs (75 to 76 atoms): 317 to 427 s each on 16 vCPUs (AMD EPYC, Intel Xeon).", "search for low forms with the learned potential PET-MAD and D3(BJ), 5 runs (75 to 82 atoms): 944 to 1,497 s each on 16 vCPUs (AMD EPYC, Intel Xeon).", "anneals by molecular dynamics, and relaxations with a learned potential, and not DFT, 2 runs (75 to 82 atoms): 102 to 105 s each on one shared H100.", "search for a molecule's low forms with the learned potential OrbMol-v2, 4 runs (2 to 11 atoms): 9 to 31 s each on 8 vCPUs (AMD EPYC).", "r²SCAN+rVV10 relaxation of a molecule in our DFT code, with the learned potential OrbMol-v2 choosing the steps, 4 runs (2 to 11 atoms): 10 to 126 s each on 16 vCPUs (AMD EPYC, Intel Xeon).", "r²SCAN+rVV10 single point of a molecule in our DFT code, with a search for lower electronic states, 3 runs (2 to 4 atoms): 36 to 37 s each on 8 vCPUs (AMD EPYC).", "rev-vdW-DF2 single point of a molecule in our DFT code, with a search for lower electronic states, 3 runs (2 to 4 atoms): 16 to 23 s each on 8 vCPUs (AMD EPYC).", "RPBE single point of a molecule in our DFT code, with a search for lower electronic states, 3 runs (2 to 4 atoms): 8 to 12 s each on 8 vCPUs (AMD EPYC).", "r²SCAN+rVV10 single point of a molecule in our DFT code, with a search for lower electronic states (11 atoms): 79 s on 16 vCPUs (AMD EPYC).", "rev-vdW-DF2 single point of a molecule in our DFT code, with a search for lower electronic states (11 atoms): 43 s on 16 vCPUs (Intel Xeon).", "RPBE single point of a molecule in our DFT code, with a search for lower electronic states (11 atoms): 19 s on 16 vCPUs (AMD EPYC).", "r²SCAN+rVV10 single point of the bulk crystal in our DFT code, with a search for lower electronic states (1 atoms): 5 s on 16 vCPUs (AMD EPYC).", "rev-vdW-DF2 single point of the bulk crystal in our DFT code, with a search for lower electronic states (1 atoms): 6 s on 16 vCPUs (AMD EPYC).", "RPBE single point of the bulk crystal in our DFT code, with a search for lower electronic states (1 atoms): 5 s on 16 vCPUs (AMD EPYC)."]}